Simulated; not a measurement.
{"material": "Fe(110) on HfC(001) (rock salt structure)", "family": "metal films on conducting carbides and nitrides", "design": {"metal": "Fe(110)", "substrate": "HfC(001)"}, "interface": "Fe(110) on HfC(001) (rock salt structure)", "metal_structure": "bcc", "model": "A clean film on a clean face, at 0 K. It is strained to a common cell with at least six of its atoms to a layer, and never to a smaller one or a multiple of that, even where the two lattices match, so it usually meets the face at many different sites. The work of adhesion is the work to part them, or twice the metal's surface energy if that is less. The contact angle follows from it by the Young–Dupré equation.", "method": "r²SCAN+rVV10 with PAW at 450 eV, in the DFT code. The learned potential PET-MAD searched for the face's reconstruction and the film's placing, and DFT relaxed the lowest that it found, with the ceramic's lower half held and the film's outer layers rigid. There is no dipole correction. Each material's crystal and surface energy, and an insulator's band edges, were calculated once beforehand, and aren't among this design's timed runs.", "check_against_measurements": {"summary": "The work of adhesion was compared with published wetting, mostly read at second hand (Samsonov 1980, Xiao 1996, Nicholas 1998, Frage 2002, and others). Nearly all is of liquid drops, whose works were divided by 0.78, the median ratio of the liquids' measured tensions to the calculated surface energies. Only six pairs on these crystals were scored, too few for a verdict. Changes between Ag, Cu, Co and Ni on TiN were 0.89 J/m² off, against 1.68 for predicting none. The one change of substrate was 2.7 J/m² off, against a single doubtful angle for Co on ZrN, so the least change is supported only for a change of metal. On TiN and TiC, Ag, Cu, Co and Sn came out 0.5 to 1.2 J/m² too high. Pairs that reacted in the laboratory or were disputed were left out, though some are allowed here, such as Co on TiC. The angle was not scored, and the height is unchecked. Those six are all on the rock salt structure. Two that were found later, Cu on Mo₂C and Ag on Ti₂SnC, were missed by 0.1 and 0.2 J/m². The second was calculated to wet fully, so its value is just twice silver's surface energy. The other structures are unchecked, as are films of Sb, Bi and compounds.", "properties": {"work of adhesion": {"bar": "missed, with an error in a change of 1.30 J/m² where at most 0.45 was allowed, on 4 independent changes where 8 were needed", "least_change_taken_as_resolved": "1.5 J/m²"}}}, "warnings": ["PET-MAD has no spin and distorts iron films, so this placing is little better than random. A defect left in the film can lower the work by about 0.25 J/m².", "The pair was screened for reactions by a potential with no spin, which can miss this metal's."], "work_of_adhesion_J_per_m2": 3.13, "work_to_part_J_per_m2": 3.13, "work_to_part_before_sides_relax_J_per_m2": 3.66, "work_to_part_by_PET_MAD_J_per_m2": 3.45, "contact_angle_degrees": 84, "metal_surface_energy_J_per_m2": 2.84, "ceramic_surface_energy_mean_of_both_faces_J_per_m2": 2.18, "first_layer_above_highest_ceramic_atom_angstrom": 2.16, "first_layer_to_nearest_ceramic_atom": {"Fe–C": {"least_angstrom": 1.98, "mean_angstrom": 2.57}, "Fe–Hf": {"least_angstrom": 2.67, "mean_angstrom": 2.79}}, "area_angstrom2": 75.0, "film_principal_strains": [0.0158, -0.0139], "angle_as_laid_between_film_shortest_in_plane_bond_and_face_shortest_repeat_degrees": 24.0, "k_mesh": [4, 3, 1], "structure_relaxed_by_PET_MAD": {"cell_angstrom": [[3.274, 6.548, 0.0], [-9.822, 3.274, 0.0], [0.0, 0.0, 25.765]], "elements": ["C", "C", "C", "C", "C", "C", "C", "Hf", "Hf", "Hf", "Hf", "Hf", "Hf", "Hf", "C", "C", "C", "C", "C", "C", "C", "Hf", "Hf", "Hf", "Hf", "Hf", "Hf", "Hf", "C", "C", "C", "C", "C", "C", "C", "Hf", "Hf", "Hf", "Hf", "Hf", "Hf", "Hf", "C", "C", "C", "C", "C", "C", "C", "Hf", "Hf", "Hf", "Hf", "Hf", "Hf", "Hf", "Fe", "Fe", "Fe", "Fe", "Fe", "Fe", "Fe", "Fe", "Fe", "Fe", "Fe", "Fe", "Fe", "Fe", "Fe", "Fe", "Fe", "Fe", "Fe", "Fe", "Fe", "Fe", "Fe", "Fe", "Fe", "Fe", "Fe", "Fe", "Fe", "Fe", "Fe", "Fe", "Fe", "Fe", "Fe", "Fe", "Fe", "Fe", "Fe", "Fe", "Fe", "Fe", "Fe", "Fe", "Fe", "Fe", "Fe", "Fe", "Fe", "Fe", "Fe", "Fe"], "positions_angstrom": [[-4.911, 4.911, 5.5], [-4.911, 8.185, 5.5], [-1.637, 4.911, 5.5], [-1.637, 8.185, 5.5], [-8.185, 4.911, 5.5], [1.637, 4.911, 5.5], [-1.637, 1.636, 5.5], [-6.548, 3.274, 5.581], [-6.548, 6.548, 5.581], [-3.274, 3.274, 5.581], [-3.274, 6.548, 5.581], [0.0, 0.0, 5.581], [0.0, 3.274, 5.581], [-0.0, 6.548, 5.581], [-6.548, 3.274, 7.819], [-6.548, 6.548, 7.819], [-3.274, 3.274, 7.819], [-3.274, 6.548, 7.819], [0.0, 0.0, 7.819], [-0.0, 3.274, 7.819], [-0.0, 6.548, 7.819], [-4.911, 4.911, 7.819], [-4.911, 8.185, 7.819], [-1.637, 4.911, 7.819], [-4.911, 1.637, 7.819], [-8.185, 4.911, 7.819], [1.637, 4.911, 7.819], [-1.637, 1.637, 7.819], [-4.921, 4.918, 10.114], [-4.923, 8.177, 10.134], [-1.627, 4.916, 10.144], [-4.901, 1.626, 10.096], [-8.176, 4.916, 10.146], [1.635, 4.909, 10.119], [-1.646, 1.629, 10.138], [-6.56, 3.284, 10.124], [-6.546, 6.545, 10.112], [-3.255, 3.278, 10.114], [-3.27, 6.548, 10.12], [0.006, 0.01, 10.13], [0.002, 3.276, 10.141], [-0.006, 6.546, 10.104], [-6.536, 3.242, 12.428], [-6.535, 6.52, 12.682], [-3.288, 3.281, 12.405], [-3.282, 6.556, 12.412], [-0.012, 0.007, 12.421], [-0.002, 3.263, 12.444], [-0.022, 6.559, 12.691], [-4.872, 4.886, 12.331], [-4.902, 8.199, 12.388], [-1.638, 4.92, 12.448], [-4.932, 1.663, 12.297], [-8.163, 4.897, 12.442], [1.636, 4.918, 12.335], [-1.642, 1.659, 12.388], [-6.685, 9.854, 14.339], [-8.552, 11.442, 14.889], [-0.943, 7.351, 14.553], [-3.009, 9.505, 14.38], [-4.785, 11.195, 15.006], [-6.454, 13.042, 14.369], [-8.346, 14.65, 15.01], [-0.258, 9.85, 14.336], [-2.515, 12.047, 14.574], [-4.017, 13.694, 14.5], [-9.244, 9.006, 14.55], [-0.035, 13.22, 14.33], [-5.186, 8.041, 14.91], [-7.637, 8.686, 16.338], [-9.467, 10.297, 16.494], [-1.925, 6.478, 16.433], [-3.567, 8.085, 16.408], [-5.424, 9.646, 16.454], [-6.914, 11.478, 16.36], [-8.919, 13.081, 16.459], [-1.382, 8.992, 16.295], [-3.061, 10.714, 16.427], [-4.949, 12.828, 16.425], [-6.656, 14.347, 16.447], [-0.756, 11.602, 16.189], [-2.652, 13.274, 16.503], [-6.746, 9.986, 18.246], [-8.509, 11.749, 18.246], [-0.953, 7.468, 18.246], [-2.716, 9.23, 18.246], [-4.479, 10.993, 18.246], [-6.242, 12.756, 18.246], [-8.005, 14.519, 18.246], [-0.449, 10.238, 18.246], [-2.212, 12.001, 18.246], [-3.975, 13.764, 18.246], [-9.012, 8.979, 18.246], [0.054, 13.008, 18.246], [-4.983, 8.223, 18.246], [-6.998, 8.601, 20.265], [-8.76, 10.364, 20.265], [-1.205, 6.082, 20.265], [-2.968, 7.845, 20.265], [-4.731, 9.608, 20.265], [-6.494, 11.371, 20.265], [-8.257, 13.134, 20.265], [-0.701, 8.853, 20.265], [-2.464, 10.616, 20.265], [-4.227, 12.379, 20.265], [-5.99, 14.142, 20.265], [-0.198, 11.623, 20.265], [-1.96, 13.386, 20.265]]}, "structure_relaxed_by_DFT": {"cell_angstrom": [[3.274, 6.548, 0.0], [-9.822, 3.274, 0.0], [0.0, 0.0, 25.765]], "elements": ["C", "C", "C", "C", "C", "C", "C", "Hf", "Hf", "Hf", "Hf", "Hf", "Hf", "Hf", "C", "C", "C", "C", "C", "C", "C", "Hf", "Hf", "Hf", "Hf", "Hf", "Hf", "Hf", "C", "C", "C", "C", "C", "C", "C", "Hf", "Hf", "Hf", "Hf", "Hf", "Hf", "Hf", "C", "C", "C", "C", "C", "C", "C", "Hf", "Hf", "Hf", "Hf", "Hf", "Hf", "Hf", "Fe", "Fe", "Fe", "Fe", "Fe", "Fe", "Fe", "Fe", "Fe", "Fe", "Fe", "Fe", "Fe", "Fe", "Fe", "Fe", "Fe", "Fe", "Fe", "Fe", "Fe", "Fe", "Fe", "Fe", "Fe", "Fe", "Fe", "Fe", "Fe", "Fe", "Fe", "Fe", "Fe", "Fe", "Fe", "Fe", "Fe", "Fe", "Fe", "Fe", "Fe", "Fe", "Fe", "Fe", "Fe", "Fe", "Fe", "Fe", "Fe", "Fe", "Fe", "Fe"], "positions_angstrom": [[-4.911, 4.911, 5.5], [-4.911, 8.185, 5.5], [-1.637, 4.911, 5.5], [-1.637, 8.185, 5.5], [-8.185, 4.911, 5.5], [1.637, 4.911, 5.5], [-1.637, 1.636, 5.5], [-6.548, 3.274, 5.581], [-6.548, 6.548, 5.581], [-3.274, 3.274, 5.581], [-3.274, 6.548, 5.581], [0.0, 0.0, 5.581], [0.0, 3.274, 5.581], [0.0, 6.548, 5.581], [-6.548, 3.274, 7.819], [-6.548, 6.548, 7.819], [-3.274, 3.274, 7.819], [-3.274, 6.548, 7.819], [0.0, 0.0, 7.819], [0.0, 3.274, 7.819], [0.0, 6.548, 7.819], [-4.911, 4.911, 7.819], [-4.911, 8.185, 7.819], [-1.637, 4.911, 7.819], [-4.911, 1.637, 7.819], [-8.185, 4.911, 7.819], [1.637, 4.911, 7.819], [-1.637, 1.637, 7.819], [-4.918, 4.915, 10.111], [-4.918, 8.182, 10.139], [-1.634, 4.916, 10.14], [-4.908, 1.634, 10.109], [-8.182, 4.914, 10.141], [1.635, 4.912, 10.11], [-1.642, 1.635, 10.14], [-6.563, 3.273, 10.108], [-6.548, 6.55, 10.1], [-3.262, 3.276, 10.108], [-3.276, 6.55, 10.112], [0.006, 0.006, 10.122], [-0.008, 3.27, 10.122], [-0.003, 6.547, 10.099], [-6.526, 3.247, 12.445], [-6.558, 6.549, 12.57], [-3.303, 3.303, 12.442], [-3.278, 6.55, 12.43], [-0.013, 0.017, 12.434], [0.005, 3.26, 12.437], [0.001, 6.55, 12.572], [-4.914, 4.908, 12.317], [-4.928, 8.177, 12.412], [-1.627, 4.921, 12.413], [-4.916, 1.643, 12.313], [-8.162, 4.908, 12.402], [1.633, 4.913, 12.316], [-1.668, 1.644, 12.4], [-6.681, 9.926, 14.412], [-8.44, 11.69, 15.093], [-0.981, 7.509, 14.806], [-2.972, 9.532, 14.44], [-4.67, 11.226, 15.097], [-6.429, 12.999, 14.417], [-8.14, 14.677, 15.104], [-0.313, 10.094, 14.433], [-2.312, 12.15, 14.813], [-3.997, 13.793, 14.674], [-9.125, 9.13, 14.675], [-0.005, 13.107, 14.414], [-4.993, 8.24, 15.099], [-7.104, 8.712, 16.764], [-8.887, 10.401, 16.914], [-1.33, 6.245, 16.907], [-3.061, 7.978, 16.734], [-4.839, 9.718, 16.919], [-6.589, 11.476, 16.788], [-8.373, 13.217, 16.919], [-0.811, 8.982, 16.794], [-2.58, 10.701, 16.807], [-4.338, 12.565, 16.904], [-6.108, 14.252, 16.778], [-0.312, 11.701, 16.723], [-2.071, 13.437, 16.914], [-6.88, 10.096, 18.877], [-8.643, 11.86, 18.877], [-1.088, 7.578, 18.877], [-2.85, 9.341, 18.877], [-4.613, 11.104, 18.877], [-6.376, 12.867, 18.877], [-8.139, 14.63, 18.877], [-0.584, 10.348, 18.877], [-2.347, 12.111, 18.877], [-4.11, 13.874, 18.877], [-9.147, 9.089, 18.877], [-0.08, 13.119, 18.877], [-5.117, 8.334, 18.877], [-7.132, 8.711, 20.896], [-8.895, 10.474, 20.896], [-1.339, 6.193, 20.896], [-3.102, 7.956, 20.896], [-4.865, 9.719, 20.896], [-6.628, 11.482, 20.896], [-8.391, 13.245, 20.896], [-0.836, 8.963, 20.896], [-2.599, 10.726, 20.896], [-4.362, 12.489, 20.896], [-6.125, 14.252, 20.896], [-0.332, 11.734, 20.896], [-2.095, 13.496, 20.896]]}, "run_times": ["search of a film's placings with PET-MAD (108 atoms): 115 s on 16 vCPUs (AMD EPYC).", "r²SCAN+rVV10 relaxation of a slab (108 atoms): 1,421 s on 60 vCPUs (AMD EPYC).", "r²SCAN+rVV10 relaxation of a slab, 4 runs (52 to 56 atoms): 52 to 639 s each on 16 vCPUs (AMD EPYC)."]}